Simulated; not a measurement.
{"formula": "YCuTeS", "space_group": "P2_1/c", "property": "band gap under pressure", "method": {"name": "r²SCAN, from cells of slightly less and more volume with the shape and atoms relaxed, at 0 K", "program": "dft", "known_error": "In our tests of r²SCAN on nine mostly stiff crystals without moments, the gap's dE/d ln V was on average 1.0 eV from the measured one and its dE/dP 7 meV per GPa, though a soft crystal's error per GPa can be many times that."}, "notes": ["The slopes leave out spin–orbit coupling, which can change them.", "The remaining notes are on the crystal's structure and ground state.", "r²SCAN puts Cu's and Ag's filled d levels too high, so such a compound's gap is typically 0.6 to 1.1 eV too narrow, and can close.", "With spin–orbit coupling a gap in r²SCAN is usually too narrow, so it needn't be nearer the real one than the gap without."], "caution": "Some of these results are doubtful; see the notes after them.", "values": {"gap_slope_with_pressure_meV_per_GPa": null, "gap_slope_with_log_volume_eV": null, "least_direct_gap_slope_with_log_volume_eV": null, "hydrostatic_bulk_modulus_GPa": 61.5}, "structure": {"cell": {"a": 6.309, "b": 7.42, "c": 7.441, "beta": 92.73}, "sites": [["Y", "4e", 0.1377, 0.0227, 0.2699], ["Cu", "4e", 0.4229, 0.6543, 0.4637], ["Te", "4e", 0.3791, 0.1115, 0.7242], ["S", "4e", 0.0774, 0.7322, 0.4993]], "relaxed_in": "r²SCAN", "starting_structure": "a guess, made by putting other elements into another crystal's structure, and relaxing or resizing it with learned potentials"}, "ground_state": {"method": "r²SCAN", "program": "dft", "energy_above_hull_meV_per_atom": 35, "band_gap_eV": 0.7, "band_gap_with_spin_orbit_eV": 0.6, "magnetic_order": "none"}, "notes_on_the_results": {"notes": ["With 2% less and more volume (steps of 0.02 in ln V), and the shape and atoms relaxed, the pressure changes by +1.33 and −1.13 GPa, which is a bulk modulus of 61.5 GPa. Each 1% of volume changes a by 0.17%, b by 0.09% and c by 0.72%, and the angles too.", "The r²SCAN gap changes by +21 meV when squeezed and by −12 meV when stretched. Those make no single slope. The squeezed side alone gives a dE/d ln V of −1.07 eV and the stretched side −0.58, and neither counts as a result.", "The least direct gap changes by +10 meV when squeezed and by +2 meV when stretched. Those make no single slope. The squeezed side alone gives a dE/d ln V of −0.49 eV and the stretched side 0.09, and neither counts as a result."]}, "run_times": {"this_property": ["r²SCAN relaxation in a fixed cell, 9 runs (16 atoms, 108 k-points): from 9 s (1 step) to 37 s (5 steps) on 16 vCPUs (AMD EPYC), summing to 3.6 min.", "r²SCAN single point with band energies, 3 runs (16 atoms, bands at 57 k-points): from 14 s (72 k-points) to 15 s (60 k-points) on 16 vCPUs (AMD EPYC), summing to 44 s.", "Together these used 69 vCPU-minutes."]}}